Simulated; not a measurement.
{"formula": "Hf4IrBi2", "space_group": "I4/mcm", "property": "relaxed structure and formation energy", "method": {"name": "r²SCAN", "program": "our DFT code", "known_error": "On compounds other than oxides and halides in our tests, it missed measured formation enthalpies by 0.06 eV per atom and volumes by 1.6% on average. Its competing phases and elements may have used any of our builds. Put on one zero, their energies agreed within 0.13 meV per atom in nine of ten, but about one magnetic run in fifty ended in another state."}, "notes": ["A learned potential took the relaxation's first steps, and DFT finished it. No distortion of lower symmetry was looked for, except any that an order of spins or orbitals brings, so the crystal may be unstable against one.", "The values with spin–orbit coupling rest on a further run, with no atom moved. All the others leave it out. In our tests on six compounds, our DFT code and VASP differed by 0.01 eV per atom on average in the coupling's effect on the formation energy.", "The hull is built from a list of measured and predicted phases of these elements, in the same method. Most of those were relaxed by a learned potential and then loosely by DFT, which in a few left the potential's cell as it was.", "In our tests the cohesive energies of 22 transition metals missed by 0.4 eV per atom on average, and a compound carries its elements' errors in proportion.", "Without spin–orbit coupling, which lowers free atoms of Tl, Pb, Bi and Po, the cohesive energy is too high.", "The states at the Fermi level are averaged over about 0.1 eV.", "The formation energy is relative to hcp Hf, fcc Ir and rhombohedral Bi.", "Our list of phases has no other structure of this formula, so none was compared."], "structure": {"cell": {"a": 11.094, "c": 5.312}, "sites": [["Hf", "16k", 0.084, 0.2016, 0], ["Ir", "4a", 0, 0, 0.25], ["Bi", "8h", 0.1405, 0.6405, 0]], "relaxed_in": "r²SCAN", "before_relaxation": {"source": "a guess, made by putting other elements into a structure that a learned potential had relaxed, and scaling its cell", "space_group": "I4/mcm", "cell": {"a": 11.247, "c": 5.327}, "sites": [["Hf", "16k", 0.083, 0.194, 0], ["Ir", "4a", 0, 0, 0.25], ["Bi", "8h", 0.1345, 0.6345, 0]]}}, "values": {"formation_energy_eV_per_atom": -0.508, "energy_above_hull_meV_per_atom": 0, "cohesive_energy_eV_per_atom": 5.81, "band_gap_eV": 0.0, "states_at_fermi_level_per_eV_per_atom": 0.37, "unenhanced_sommerfeld_coefficient_mJ_per_K2_per_mol_of_atoms": 0.88, "density_g_per_cm3": 13.45, "volume_Å3_per_atom": 23.35, "magnetic_order": "none", "formation_energy_with_spin_orbit_eV_per_atom": -0.495, "band_gap_with_spin_orbit_eV": 0.0, "states_at_fermi_level_with_spin_orbit_per_eV_per_atom": 0.44, "dimensions_of_bonding": 3, "is_polar": false, "nearest_neighbours_Å": {"Ir–Ir": 2.66, "Hf–Ir": 2.76, "Hf–Bi": 3.05}, "neighbours": {"Hf": "2 Ir at 2.76 Å (57° apart), 4 Bi (1 at 3.05, 1 at 3.13 and 2 at 3.24 Å) and 7 Hf at 3.23 to 3.43 Å", "Ir": "2 Ir at 2.66 Å and 8 Hf at 2.76 Å", "Bi": "8 Hf (2 at 3.05, 2 at 3.13 and 4 at 3.24 Å)"}, "lowest_mixture_of_other_formulas": [{"formula": "HfBi", "space_group": "Cmcm", "share_of_atoms": 0.571, "formation_energy_eV_per_atom": -0.25, "structure_is_from": "the Materials Project"}, {"formula": "Hf2Ir", "space_group": "Pnma", "share_of_atoms": 0.429, "formation_energy_eV_per_atom": -0.812, "structure_is_from": "OQMD"}], "energy_above_that_mixture_meV_per_atom": -18}, "notes_on_the_results": {"notes": ["No lower state came from starting with parallel spins."]}, "run_times": {"relaxation_and_ground_state": ["The learned potential PET-MAD, first guess at the structure, which DFT may not use (14 atoms): 10 s on 4 vCPUs (Intel Xeon).", "Our DFT code, r²SCAN single point, 5 runs (14 atoms): from 24 s (160 k-points, light settings) to 70 s (160 k-points, spin-polarised, light settings) on 4 vCPUs (Intel Xeon), summing to 3.9 min.", "Our DFT code, r²SCAN relaxation (14 atoms, 160 k-points, 5 steps): 9 s on 16 vCPUs (AMD EPYC).", "Our DFT code, r²SCAN single point with band energies (14 atoms, 160 k-points, bands at 82 k-points): 19 s on 16 vCPUs (Intel Xeon).", "Our DFT code, r²SCAN single point with density of states (14 atoms, 81 k-points, 648-point k-mesh for the density of states): 20 s on 16 vCPUs (Intel Xeon).", "Our DFT code, r²SCAN+SOC single point with density of states (14 atoms, 81 k-points, 648-point k-mesh for the density of states): 73 s on 16 vCPUs (Intel Xeon).", "Together these used 49 vCPU-minutes."]}}